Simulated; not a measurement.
{"formula": "CaEr2S4", "space_group": "Pnma", "property": "infrared spectrum", "method": {"name": "r²SCAN, from the harmonic vibrations at Γ and the Born charges", "program": "our DFT code", "known_error": "In our tests of r²SCAN on 200 measured infrared and Raman lines of 41 crystals, half of the frequencies were within 1.6% and nine in ten within 7%, soft ones worst, but no intensity was compared with a measurement; none of those tests used our PAW files with 4f in the core."}, "notes": ["By symmetry, the optical modes are 14Ag + 7B1g + 14B2g + 7B3g, seen in Raman spectra alone; 13B1u + 6B2u + 13B3u, seen in infrared spectra alone; and 7Au, seen in neither.", "Only a few kinds of bond are examined in naming a mode's motion, so it may also stretch others.", "The lines are at their harmonic, transverse frequencies. Stability away from Γ wasn't calculated. Intensities are areas, averaged over directions and for a mole of the formula as it's written. A relative one has the largest as 100, and is null where symmetry forbids the line. Brackets give the direction of the field that is absorbed. Only the main shares of the kinetic energy are given.", "The remaining notes are on the crystal's structure and ground state.", "Er is calculated as trivalent, with its 4f electrons held in the core, so their moment and levels are left out. Its PAW file is pslibrary's, regenerated with an added f projector that was set by agreement with VASP.", "The gap in r²SCAN is typically 20 to 30% too narrow, by our tests."], "caution": "The crystal's structure or ground state is in some doubt; see the notes after the results.", "structure": {"cell": {"a": 12.871, "b": 3.861, "c": 13.034}, "sites": [["Ca", "4c", 0.1307, 0.25, 0.0828], ["Er", "4c", 0.3533, 0.25, 0.2975], ["Er", "4c", 0.3927, 0.25, 0.9168], ["S", "4c", 0.0301, 0.25, 0.8818], ["S", "4c", 0.2426, 0.25, 0.4739], ["S", "4c", 0.2825, 0.25, 0.7379], ["S", "4c", 0.4663, 0.25, 0.1177]], "relaxed_in": "r²SCAN", "starting_structure": "a calculated one from the Materials Project"}, "values": {"infrared_active_lines": 32, "strongest_line_cm-1": 197, "its_intensity_km_per_mol": 969, "total_intensity_km_per_mol": 3412, "highest_polar_longitudinal_frequency_cm-1": 341, "lines": [{"frequency_cm-1": 37, "symmetry": "Au", "relative_intensity": null, "raman_active": false, "kinetic_energy": "Er 75%, S 21%"}, {"frequency_cm-1": 52, "symmetry": "Ag", "relative_intensity": null, "raman_active": true, "kinetic_energy": "Er 76%, S 17%"}, {"frequency_cm-1": 54, "symmetry": "B1g", "relative_intensity": null, "raman_active": true, "kinetic_energy": "Er 84%, S 16%"}, {"frequency_cm-1": 57, "symmetry": "B1u (∥ c)", "relative_intensity": 0, "raman_active": false, "kinetic_energy": "Er 79%, S 16%"}, {"frequency_cm-1": 57, "symmetry": "B3g", "relative_intensity": null, "raman_active": true, "kinetic_energy": "Er 85%"}, {"frequency_cm-1": 64, "symmetry": "B2g", "relative_intensity": null, "raman_active": true, "kinetic_energy": "Er 86%"}, {"frequency_cm-1": 64, "symmetry": "Au", "relative_intensity": null, "raman_active": false, "kinetic_energy": "Er 87%"}, {"frequency_cm-1": 64, "symmetry": "B3u (∥ a)", "relative_intensity": 0, "raman_active": false, "kinetic_energy": "Er 84%"}, {"frequency_cm-1": 64, "symmetry": "Ag", "relative_intensity": null, "raman_active": true, "kinetic_energy": "Er 81%, S 16%"}, {"frequency_cm-1": 66, "symmetry": "Ag", "relative_intensity": null, "raman_active": true, "kinetic_energy": "Er 79%"}, {"frequency_cm-1": 68, "symmetry": "B2u (∥ b)", "relative_intensity": 0, "raman_active": false, "kinetic_energy": "Er 88%"}, {"frequency_cm-1": 75, "symmetry": "B3g", "relative_intensity": null, "raman_active": true, "kinetic_energy": "Er 88%"}, {"frequency_cm-1": 75, "symmetry": "B1g", "relative_intensity": null, "raman_active": true, "kinetic_energy": "Er 87%"}, {"frequency_cm-1": 77, "symmetry": "B3u (∥ a)", "relative_intensity": 0, "raman_active": false, "kinetic_energy": "Er 75%"}, {"frequency_cm-1": 82, "symmetry": "B1u (∥ c)", "relative_intensity": 0, "raman_active": false, "kinetic_energy": "Er 63%, S 26%"}, {"frequency_cm-1": 85, "symmetry": "B2g", "relative_intensity": null, "raman_active": true, "kinetic_energy": "Er 83%"}, {"frequency_cm-1": 95, "symmetry": "B2g", "relative_intensity": null, "raman_active": true, "kinetic_energy": "Er 83%, S 16%"}, {"frequency_cm-1": 108, "symmetry": "B3u (∥ a)", "relative_intensity": 0, "raman_active": false, "kinetic_energy": "Er 55%, S 24%, Ca 20%"}, {"frequency_cm-1": 112, "symmetry": "B1u (∥ c)", "relative_intensity": 0, "raman_active": false, "kinetic_energy": "Er 92%"}, {"frequency_cm-1": 117, "symmetry": "B2g", "relative_intensity": null, "raman_active": true, "kinetic_energy": "Er 77%"}, {"frequency_cm-1": 122, "symmetry": "Au", "relative_intensity": null, "raman_active": false, "kinetic_energy": "Ca 80%", "motion": "stretches Ca–S"}, {"frequency_cm-1": 123, "symmetry": "B2u (∥ b)", "relative_intensity": 1, "raman_active": false, "kinetic_energy": "Ca 69%, Er 21%"}, {"frequency_cm-1": 130, "symmetry": "B3g", "relative_intensity": null, "raman_active": true, "kinetic_energy": "Ca 87%", "motion": "stretches Ca–S"}, {"frequency_cm-1": 131, "symmetry": "Ag", "relative_intensity": null, "raman_active": true, "kinetic_energy": "Er 77%"}, {"frequency_cm-1": 131, "symmetry": "B1g", "relative_intensity": null, "raman_active": true, "kinetic_energy": "Ca 87%", "motion": "stretches Ca–S"}, {"frequency_cm-1": 133, "symmetry": "B1u (∥ c)", "relative_intensity": 0, "raman_active": false, "kinetic_energy": "Ca 42%, S 30%, Er 28%"}, {"frequency_cm-1": 135, "symmetry": "B3u (∥ a)", "relative_intensity": 0, "raman_active": false, "kinetic_energy": "Er 46%, S 31%, Ca 23%"}, {"frequency_cm-1": 156, "symmetry": "Ag", "relative_intensity": null, "raman_active": true, "kinetic_energy": "Ca 63%, S 28%", "motion": "stretches Ca–S"}, {"frequency_cm-1": 167, "symmetry": "B1u (∥ c)", "relative_intensity": 56, "raman_active": false, "kinetic_energy": "S 60%, Ca 32%", "motion": "stretches Ca–S"}, {"frequency_cm-1": 170, "symmetry": "B2g", "relative_intensity": null, "raman_active": true, "kinetic_energy": "Ca 70%, S 18%"}, {"frequency_cm-1": 176, "symmetry": "B3u (∥ a)", "relative_intensity": 6, "raman_active": false, "kinetic_energy": "S 64%, Ca 33%", "motion": "stretches Ca–S and Er–S"}, {"frequency_cm-1": 178, "symmetry": "B2g", "relative_intensity": null, "raman_active": true, "kinetic_energy": "S 55%, Ca 43%", "motion": "stretches Ca–S"}, {"frequency_cm-1": 179, "symmetry": "Ag", "relative_intensity": null, "raman_active": true, "kinetic_energy": "S 68%, Ca 29%", "motion": "stretches Ca–S"}, {"frequency_cm-1": 188, "symmetry": "Au", "relative_intensity": null, "raman_active": false, "kinetic_energy": "S 85%", "motion": "stretches Er–S"}, {"frequency_cm-1": 189, "symmetry": "B3u (∥ a)", "relative_intensity": 32, "raman_active": false, "kinetic_energy": "Ca 60%, S 29%", "motion": "stretches Ca–S"}, {"frequency_cm-1": 191, "symmetry": "B1u (∥ c)", "relative_intensity": 5, "raman_active": false, "kinetic_energy": "Ca 75%, S 15%", "motion": "stretches Ca–S"}, {"frequency_cm-1": 192, "symmetry": "B1g", "relative_intensity": null, "raman_active": true, "kinetic_energy": "S 86%", "motion": "stretches Er–S"}, {"frequency_cm-1": 193, "symmetry": "B2g", "relative_intensity": null, "raman_active": true, "kinetic_energy": "Ca 47%, S 44%", "motion": "stretches Ca–S"}, {"frequency_cm-1": 194, "symmetry": "B1u (∥ c)", "relative_intensity": 12, "raman_active": false, "kinetic_energy": "S 80%", "motion": "stretches Er–S"}, {"frequency_cm-1": 195, "symmetry": "B3g", "relative_intensity": null, "raman_active": true, "kinetic_energy": "S 86%", "motion": "stretches Er–S"}, {"frequency_cm-1": 197, "symmetry": "B2u (∥ b)", "relative_intensity": 100, "raman_active": false, "kinetic_energy": "S 77%", "motion": "stretches Er–S and Ca–S"}, {"frequency_cm-1": 202, "symmetry": "Ag", "relative_intensity": null, "raman_active": true, "kinetic_energy": "S 42%, Ca 31%, Er 27%"}, {"frequency_cm-1": 202, "symmetry": "B3u (∥ a)", "relative_intensity": 62, "raman_active": false, "kinetic_energy": "S 60%, Er 26%", "motion": "stretches Er–S"}, {"frequency_cm-1": 204, "symmetry": "Au", "relative_intensity": null, "raman_active": false, "kinetic_energy": "S 86%", "motion": "stretches Er–S"}, {"frequency_cm-1": 207, "symmetry": "B2u (∥ b)", "relative_intensity": 0, "raman_active": false, "kinetic_energy": "S 92%", "motion": "stretches Er–S"}, {"frequency_cm-1": 210, "symmetry": "B2g", "relative_intensity": null, "raman_active": true, "kinetic_energy": "S 85%", "motion": "stretches Er–S"}, {"frequency_cm-1": 210, "symmetry": "Ag", "relative_intensity": null, "raman_active": true, "kinetic_energy": "S 53%, Ca 37%", "motion": "stretches Ca–S and Er–S"}, {"frequency_cm-1": 213, "symmetry": "B3g", "relative_intensity": null, "raman_active": true, "kinetic_energy": "S 91%", "motion": "stretches Er–S"}, {"frequency_cm-1": 214, "symmetry": "B1g", "relative_intensity": null, "raman_active": true, "kinetic_energy": "S 93%", "motion": "stretches Er–S"}, {"frequency_cm-1": 215, "symmetry": "Ag", "relative_intensity": null, "raman_active": true, "kinetic_energy": "S 90%", "motion": "stretches Er–S"}, {"frequency_cm-1": 219, "symmetry": "B1u (∥ c)", "relative_intensity": 17, "raman_active": false, "kinetic_energy": "S 88%", "motion": "stretches Er–S"}, {"frequency_cm-1": 226, "symmetry": "B3u (∥ a)", "relative_intensity": 3, "raman_active": false, "kinetic_energy": "S 92%", "motion": "stretches Er–S"}, {"frequency_cm-1": 232, "symmetry": "B3g", "relative_intensity": null, "raman_active": true, "kinetic_energy": "S 99%", "motion": "stretches Er–S"}, {"frequency_cm-1": 233, "symmetry": "Ag", "relative_intensity": null, "raman_active": true, "kinetic_energy": "S 89%", "motion": "stretches Er–S"}, {"frequency_cm-1": 233, "symmetry": "B2g", "relative_intensity": null, "raman_active": true, "kinetic_energy": "S 96%", "motion": "stretches Er–S"}, {"frequency_cm-1": 234, "symmetry": "B2u (∥ b)", "relative_intensity": 21, "raman_active": false, "kinetic_energy": "S 90%", "motion": "stretches Er–S and Ca–S"}, {"frequency_cm-1": 234, "symmetry": "B1g", "relative_intensity": null, "raman_active": true, "kinetic_energy": "S 99%", "motion": "stretches Er–S"}, {"frequency_cm-1": 234, "symmetry": "B1u (∥ c)", "relative_intensity": 0, "raman_active": false, "kinetic_energy": "S 94%", "motion": "stretches Er–S"}, {"frequency_cm-1": 236, "symmetry": "B3u (∥ a)", "relative_intensity": 5, "raman_active": false, "kinetic_energy": "S 87%", "motion": "stretches Er–S"}, {"frequency_cm-1": 237, "symmetry": "Au", "relative_intensity": null, "raman_active": false, "kinetic_energy": "S 97%", "motion": "stretches Er–S"}, {"frequency_cm-1": 237, "symmetry": "B2u (∥ b)", "relative_intensity": 10, "raman_active": false, "kinetic_energy": "S 96%", "motion": "stretches Er–S and Ca–S"}, {"frequency_cm-1": 241, "symmetry": "Au", "relative_intensity": null, "raman_active": false, "kinetic_energy": "S 87%", "motion": "stretches Ca–S and Er–S"}, {"frequency_cm-1": 243, "symmetry": "B1g", "relative_intensity": null, "raman_active": true, "kinetic_energy": "S 90%", "motion": "stretches Ca–S and Er–S"}, {"frequency_cm-1": 245, "symmetry": "B3g", "relative_intensity": null, "raman_active": true, "kinetic_energy": "S 91%", "motion": "stretches Ca–S and Er–S"}, {"frequency_cm-1": 247, "symmetry": "B3u (∥ a)", "relative_intensity": 2, "raman_active": false, "kinetic_energy": "S 93%", "motion": "stretches Er–S"}, {"frequency_cm-1": 251, "symmetry": "B2g", "relative_intensity": null, "raman_active": true, "kinetic_energy": "S 93%", "motion": "stretches Er–S"}, {"frequency_cm-1": 259, "symmetry": "Ag", "relative_intensity": null, "raman_active": true, "kinetic_energy": "S 84%", "motion": "stretches Er–S"}, {"frequency_cm-1": 265, "symmetry": "B2g", "relative_intensity": null, "raman_active": true, "kinetic_energy": "S 95%", "motion": "stretches Er–S"}, {"frequency_cm-1": 266, "symmetry": "Ag", "relative_intensity": null, "raman_active": true, "kinetic_energy": "S 94%", "motion": "stretches Er–S"}, {"frequency_cm-1": 268, "symmetry": "B1u (∥ c)", "relative_intensity": 8, "raman_active": false, "kinetic_energy": "S 87%", "motion": "stretches Er–S"}, {"frequency_cm-1": 285, "symmetry": "B1u (∥ c)", "relative_intensity": 0, "raman_active": false, "kinetic_energy": "S 95%", "motion": "stretches Er–S"}, {"frequency_cm-1": 297, "symmetry": "B3u (∥ a)", "relative_intensity": 4, "raman_active": false, "kinetic_energy": "S 88%", "motion": "stretches Ca–S and Er–S"}, {"frequency_cm-1": 299, "symmetry": "B3u (∥ a)", "relative_intensity": 0, "raman_active": false, "kinetic_energy": "S 89%", "motion": "stretches Er–S"}, {"frequency_cm-1": 299, "symmetry": "B1u (∥ c)", "relative_intensity": 0, "raman_active": false, "kinetic_energy": "S 96%", "motion": "stretches Er–S and Ca–S"}, {"frequency_cm-1": 308, "symmetry": "B2g", "relative_intensity": null, "raman_active": true, "kinetic_energy": "S 87%", "motion": "stretches Er–S"}, {"frequency_cm-1": 309, "symmetry": "Ag", "relative_intensity": null, "raman_active": true, "kinetic_energy": "S 98%", "motion": "stretches Er–S and Ca–S"}, {"frequency_cm-1": 315, "symmetry": "B2g", "relative_intensity": null, "raman_active": true, "kinetic_energy": "S 81%", "motion": "stretches Er–S"}, {"frequency_cm-1": 315, "symmetry": "B3u (∥ a)", "relative_intensity": 5, "raman_active": false, "kinetic_energy": "S 91%", "motion": "stretches Er–S and Ca–S"}, {"frequency_cm-1": 318, "symmetry": "Ag", "relative_intensity": null, "raman_active": true, "kinetic_energy": "S 97%", "motion": "stretches Er–S"}, {"frequency_cm-1": 324, "symmetry": "B2g", "relative_intensity": null, "raman_active": true, "kinetic_energy": "S 94%", "motion": "stretches Er–S"}, {"frequency_cm-1": 331, "symmetry": "B1u (∥ c)", "relative_intensity": 0, "raman_active": false, "kinetic_energy": "S 81%", "motion": "stretches Er–S"}]}, "ground_state": {"method": "r²SCAN", "program": "our DFT code", "energy_above_hull_meV_per_atom": 0, "magnetic_order_without_4f_moments": "none"}, "notes_on_the_results": {"notes": ["The Born charges, as means over directions and each element's atoms, are 2.68 for Ca, 3.72 for Er and −2.53 for S. A line's dipole needn't follow from the mean Born charges, since their principal values run from 2.75 to 4.27 for Er and from −3.05 to −1.81 for S.", "The remaining notes are on the crystal's structure and ground state.", "Learned potentials relaxed some other structures of this formula and put them higher, and DFT didn't calculate them, so one may still be lower."]}, "run_times": {"this_property": ["Our DFT code, r²SCAN DFPT Γ-point phonons, permittivity and Born charges with their ground state (28 atoms, 24 k-points, 160-point k-mesh for the field's response in a reduced basis): 24 min on 16 vCPUs (AMD EPYC)."]}}